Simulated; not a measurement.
{"formula": "HfCu2Zn10", "space_group": "Fmmm", "property": "orbital make-up of the electronic states", "method": {"name": "r²SCAN, with Löwdin's projections of the states", "program": "our DFT code", "known_error": "In our tests on 61 crystals, our DFT code and VASP agreed within 0.05 eV on a centre and 1 point on a share nine times in ten, but another choice of orbitals often changes a share by 10 to 60% of itself, and typically moves a centre by 0.1 eV, or by 0.3 for an early metal's d and 0.7 for a metal's p."}, "notes": ["Our DFT code projects the states on free atoms' orbitals, made orthogonal by Löwdin's method, and our own script averages over energy, so counts and shares are approximate.", "A shell's centre is the mean energy of the middle 80% of its filled states, over all its element's atoms, and its marks are the means around their 10% and 90% points. Its count includes its share of the bonds, so a formally empty shell has one too.", "In our tests against measurement (in arXiv:1505.05245 and arXiv:2007.11150), r²SCAN put the d states of Zn and Cd 1.6 to 3.2 eV too high.", "Energies are from the Fermi level, and states are counted down to −12 eV, or −17 for Hf 5d and Zn 3d. A shell may have gaps between its marks, so its centre is a mean and needn't be a level. Weight in a distant band can pull a mark far out, and the centre too.", "Densities of states are of both spins, and are converged to about 5%, except beside narrow peaks and in dips. Those at the Fermi level are averaged over about 0.1 eV, so beside a steep edge they take in its tail.", "These states are calculated without spin–orbit coupling, which would split Hf 5d."], "caution": "Some of these results are doubtful; see the notes after them.", "values": {"filled_shells": {"Hf 5d": {"electrons_per_atom": 3.9, "centre_eV": -2.02, "lower_mark_eV": -6.5, "upper_mark_eV": -0.3}, "Cu 3d": {"electrons_per_atom": 9.8, "centre_eV": -3.43, "lower_mark_eV": -4.6, "upper_mark_eV": -2.4}, "Zn 3d": {"electrons_per_atom": 10.0, "centre_eV": -7.73, "lower_mark_eV": -8.5, "upper_mark_eV": -7.1}}, "states_at_the_fermi_level_per_eV_per_atom": 0.23, "mean_states_per_eV_per_atom_in_ranges_from_the_fermi_level": {"−1.5 to 0 eV": 0.37, "−0.3 to 0 eV": 0.3, "0 to 0.3 eV": 0.2, "0 to 1.5 eV": 0.21}, "shares_at_the_fermi_level_percent": {"Hf 5d": 30, "Cu 3d": 5, "Zn 3d": 2, "the rest": 62}, "states_at_the_fermi_level_per_eV_per_atom_of_its_element": {"Hf 5d": 0.91, "Cu 3d": 0.076, "Zn 3d": 0.007}}, "structure": {"cell": {"a": 4.977, "b": 12.082, "c": 12.136}, "sites": [["Hf", "4a", 0, 0, 0], ["Cu", "8e", 0.25, 0.25, 0], ["Zn", "8d", 0.25, 0, 0.25], ["Zn", "16m", 0, 0.1081, 0.3954], ["Zn", "16m", 0, 0.1774, 0.1703]], "relaxed_in": "r²SCAN", "starting_structure": "a calculated one from the Alexandria database"}, "ground_state": {"method": "r²SCAN", "program": "our DFT code", "energy_above_hull_meV_per_atom": 6, "magnetic_order": "none"}, "notes_on_the_results": {"notes": ["Within 1.5 eV of the Fermi level the density of states, per eV and atom and averaged over about 0.1 eV, is highest (0.41) at −0.80 eV. Within 1.5 eV of the Fermi level it is lowest (0.13) at the upper end of that range.", "The rest of the states lies in shells that aren't named, such as most elements' outer s, or in no orbital, as between the atoms. At the Fermi level it is so large that the named shells are a poor description. Most metals' empty p shells aren't projected on, so their neighbours' counts and shares take in part of that weight."]}, "run_times": {"this_property": ["Our DFT code, r²SCAN single point with density of states (13 atoms, 8×8×8 k-mesh, 15×15×15 k-mesh for the density of states): 55 s on 16 vCPUs (AMD EPYC)."]}}